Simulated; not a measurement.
{"formula": "YSc4Rh5", "space_group": "P4/mmm", "property": "electric field gradients and quadrupole couplings", "method": {"name": "r²SCAN", "program": "dft", "known_error": "In our tests on 74 crystals, 83 quadrupole couplings of various elements lay typically 10% from the measured ones, and within 25% four times in five, though small ones can be far off."}, "notes": ["The gradients are for atoms at rest. Vzz is the tensor's principal value of largest size. A coupling is the size of eQVzz/h, for the isotope's tabulated quadrupole moment Q (Stone, IAEA, INDC(NDS)-0833, 2021). A site's number counts its element's sites in the structure's order."], "caution": "Some of these results are doubtful; see the notes after them.", "structure": {"cell": {"a": 3.239, "c": 16.388}, "sites": [["Y", "1a", 0, 0, 0], ["Sc", "2g", 0, 0, 0.2069], ["Sc", "2g", 0, 0, 0.4024], ["Rh", "1d", 0.5, 0.5, 0.5], ["Rh", "2h", 0.5, 0.5, 0.1126], ["Rh", "2h", 0.5, 0.5, 0.3057]], "relaxed_in": "r²SCAN", "starting_structure": "a calculated one from the Alexandria database"}, "values": {"sites": {"Y": {"Vzz_1e21_V_per_m2": -3.44, "asymmetry": 0.0}, "Sc1": {"Vzz_1e21_V_per_m2": -0.09, "asymmetry": 0.0, "Vzz_axis": "along c", "isotope": "45Sc", "quadrupole_coupling_size_MHz": 0.487, "highest_NQR_line_MHz": 0.104}, "Sc2": {"Vzz_1e21_V_per_m2": -0.03}, "Rh1": {"Vzz_1e21_V_per_m2": -0.7, "asymmetry": 0.0}, "Rh2": {"Vzz_1e21_V_per_m2": 2.33, "asymmetry": 0.0}, "Rh3": {"Vzz_1e21_V_per_m2": -0.32, "asymmetry": 0.0}}}, "ground_state": {"method": "r²SCAN", "program": "dft", "energy_above_hull_meV_per_atom": 17, "magnetic_order": "none"}, "notes_on_the_results": {"notes": ["At Sc1, a coarser mesh of k-points changes the gradient by 13%.", "At Y, Rh1, Rh2 and Rh3, a coarser mesh of k-points may change the gradient by up to a quarter, or by 0.04 × 10²¹ V/m² where it is small.", "At Sc2 the asymmetry comes out as 0.00, with Vzz along c, and 45Sc's coupling and highest NQR line as 0.178 and 0.038 MHz. Only Vzz is given as a value, and it shows only that the gradient is near zero, since in a metal so small a one may be mostly the k-mesh's noise."]}, "run_times": {"this_property": ["r²SCAN single point with electric field gradients, 2 runs (10 atoms): 11 s (1,176 k-points) and 19 s (2,352 k-points) on 16 vCPUs (AMD EPYC)."]}}